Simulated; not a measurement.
{"formula": "PdCu5Ga2", "space_group": "Pbam", "property": "plasma frequency and Fermi velocity", "method": {"name": "r²SCAN", "program": "The DFT code and BoltzTraP2 26.3.1", "known_error": "In our tests on 28 metals, its plasma frequencies missed the measured ones by 13% in the median and were mostly too high, most of all in the magnets Fe and FeSn, at 1.7 and 2.6 times the measured."}, "notes": ["BoltzTraP2 interpolated the bands from 8496 irreducible k-points. The sums over the Fermi surface are at 300 K, without spin–orbit coupling. The plasma frequency is Drude's, unscreened. All electrons are taken to have one mean free path λ, which isn't calculated. Correlations that make electrons heavier are left out."], "structure": {"cell": {"a": 5.225, "b": 10.456, "c": 3.69}, "sites": [["Pd", "2a", 0, 0, 0], ["Cu", "2c", 0, 0.5, 0], ["Cu", "4g", 0.0094, 0.2558, 0], ["Cu", "4h", 0.2383, 0.6315, 0.5], ["Ga", "4h", 0.2443, 0.8755, 0.5]], "relaxed_in": "r²SCAN", "starting_structure": "a calculated one from the Alexandria database"}, "values": {"plasma_frequency_eV": 6.59, "rms_fermi_velocity_1e5_m_per_s": 8.07, "resistivity_times_mean_free_path_1e-16_ohm_m2": 9.61, "lowest_plasma_frequency_eV": 6.32, "highest_plasma_frequency_eV": 6.76, "resistivity_times_mean_free_path_along_best_axis_1e-16_ohm_m2": 9.34, "resistivity_times_mean_free_path_along_worst_axis_1e-16_ohm_m2": 10.1}, "ground_state": {"method": "r²SCAN", "program": "dft", "energy_above_hull_meV_per_atom": 34, "magnetic_order": "none"}, "notes_on_the_results": {"notes": ["The plasma frequency is 6.76 eV along c, 6.67 along b and 6.32 along a, with a root mean square of 6.59. On their own k-mesh, these sums have 0.32 states per eV and atom at the Fermi level.", "The resistivity times λ is 9.34 × 10⁻¹⁶ Ω m² along b, 9.39 along c and 10.1 along a, with a harmonic mean of 9.61."]}, "run_times": {"this_property": ["r²SCAN single point with band energies, 30 runs (16 atoms, 216 k-points): from 21 s (bands at 80 k-points) to 1.9 min (bands at 522 k-points) on 16 vCPUs, summing to 19 min.", "BoltzTraP2, band interpolation and Boltzmann transport, 5 runs (16 atoms, 8 bands): from 10 s (80 irreducible k-points) to 85 s (3,133 irreducible k-points) on 4 vCPUs (AMD EPYC), summing to 2.4 min.", "BoltzTraP2, band interpolation and Boltzmann transport (16 atoms, 8 bands, 8,496 irreducible k-points): 4.4 min on 32 vCPUs (Intel Xeon).", "Together these used 7.6 vCPU-hours."]}}